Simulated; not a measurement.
{"formula": "FeSbO2F2", "space_group": "C2/c", "property": "altermagnetism and spin splitting", "method": {"name": "r²SCAN+U (U = 2.5 eV on Fe)", "program": "dft", "known_error": "Its classing of a given order agreed with a second analysis for all 137 antiferromagnets in our tests, so it is as sure as the calculated order and structure."}, "notes": ["In the calculated order, spins are opposed in all of the Fe–Fe pairs at 3.72 Å and in none at 4.99 Å. The real crystal's pattern can be another.", "The values leave out spin–orbit coupling.", "The remaining notes are on the crystal's structure and ground state.", "In our tests on oxides, the gap in r²SCAN with a U missed measured ones by 0.5 eV on average, and was about as often too wide as too narrow.", "r²SCAN+U can choose the wrong magnetic order, or give one to a crystal that really has none."], "structure": {"cell": {"a": 11.917, "b": 4.989, "c": 5.512, "beta": 103.85}, "sites": [["Fe", "4c", 0.25, 0.25, 0], ["Sb", "4e", 0, 0.1836, 0.25], ["O", "8f", 0.0979, 0.0886, 0.9705], ["F", "8f", 0.1975, 0.4507, 0.6809]], "relaxed_in": "r²SCAN+U (U = 2.5 eV on Fe)", "starting_structure": "a measured one from the Crystallography Open Database"}, "values": {"is_altermagnet": false, "largest_spin_moment_within_a_sphere_μB": 4.03, "best_other_order_less_best_altermagnet_meV_per_magnetic_atom": -4.7}, "ground_state": {"method": "r²SCAN+U", "program": "dft", "energy_above_hull_meV_per_atom": 0, "magnetic_order": "antiferromagnetic"}, "notes_on_the_results": {"notes": ["It isn't an altermagnet, since a translation takes one spin's atoms to the other's, which makes the two spins' bands the same at every k-point. Of the orders that were searched, the best altermagnet lies 4.7 meV per Fe higher. That compares the best order of each sort on the structure and k-points of the search's rougher runs, and so leaves out what each gains by relaxing."]}}